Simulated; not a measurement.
{"formula": "La6BiAs3P2", "space_group": "C2/m", "property": "orbital make-up of the electronic states", "method": {"name": "r²SCAN+rVV10, with Löwdin's projections of the states", "program": "our DFT code", "known_error": "In our tests on 61 crystals, our DFT code and VASP agreed within 0.05 eV on a centre and 1 point on a share nine times in ten, but another choice of orbitals often changes a share by 10 to 60% of itself, and typically moves a centre by 0.1 eV, or by 0.3 for an early metal's d and 0.7 for a metal's p."}, "notes": ["Our DFT code projects the states on free atoms' orbitals, made orthogonal by Löwdin's method, and our own script averages over energy, so counts and shares are approximate.", "A shell's centre is the mean energy of the middle 80% of its filled states, over all its element's atoms, and its marks are the means around their 10% and 90% points. Its count includes its share of the bonds, so a formally empty shell has one too.", "Energies are from the Fermi level, and states are counted down to −12 eV, or −17 for La 5d, Bi 6s, Bi 6p, As 4s, As 4p and P 3p. A shell may have gaps between its marks, so its centre is a mean and needn't be a level. Weight in a distant band can pull a mark far out, and the centre too.", "Densities of states are of both spins, and are converged to about 5%, except beside narrow peaks and in dips. Those at the Fermi level are averaged over about 0.1 eV, so beside a steep edge they take in its tail.", "The rest of the states lies in shells that aren't named, such as most elements' outer s, or in no orbital, as between the atoms. Most metals' empty p shells aren't projected on, so their neighbours' counts and shares take in part of that weight.", "The d shell of La is wide enough to take in part of the neighbours' states, so its weight in the filled states and at the Fermi level can be too high.", "The f shell of La is empty in the free atom, so its count is mixed in from other states, and its weight in the filled states and at the Fermi level depends much on the projection.", "These states are calculated without spin–orbit coupling, which would split Bi 6p."], "values": {"filled_shells": {"La 5d": {"electrons_per_atom": 1.9, "centre_eV": null, "lower_mark_eV": null, "upper_mark_eV": -0.9}, "La 4f": {"electrons_per_atom": 0.2, "centre_eV": -1.25, "lower_mark_eV": -4.2, "upper_mark_eV": -0.5}, "Bi 6s": {"electrons_per_atom": 1.6, "centre_eV": -10.0, "lower_mark_eV": -10.4, "upper_mark_eV": -9.5}, "Bi 6p": {"electrons_per_atom": 3.7, "centre_eV": -1.45, "lower_mark_eV": -4.0, "upper_mark_eV": -0.6}, "As 4s": {"electrons_per_atom": 1.5, "centre_eV": -9.67, "lower_mark_eV": -10.1, "upper_mark_eV": -9.3}, "As 4p": {"electrons_per_atom": 3.9, "centre_eV": -1.71, "lower_mark_eV": -3.3, "upper_mark_eV": -0.9}, "P 3p": {"electrons_per_atom": 4.0, "centre_eV": -1.74, "lower_mark_eV": -2.9, "upper_mark_eV": -1.0}}, "states_at_the_fermi_level_per_eV_per_atom": 0.05, "mean_states_per_eV_per_atom_in_ranges_from_the_fermi_level": {"−1.5 to 0 eV": 0.82, "−0.3 to 0 eV": 0.08, "0 to 0.3 eV": 0.061, "0 to 1.5 eV": 0.25}, "shares_at_the_fermi_level_percent": {"La 5d": 50, "Bi 6p": 18, "As 4p": 15, "La 4f": 9, "P 3p": 5, "the rest": 2}, "states_at_the_fermi_level_per_eV_per_atom_of_its_element": {"La 5d": 0.05, "La 4f": 0.009, "Bi 6s": 0.0, "Bi 6p": 0.11, "As 4s": 0.0, "As 4p": 0.031, "P 3p": 0.016}}, "structure": {"cell": {"a": 19.126, "b": 4.384, "c": 8.804, "beta": 103.16}, "sites": [["La", "4i", 0.1689, 0, 0.5803], ["La", "4i", 0.1726, 0, 0.0913], ["La", "4i", 0.4976, 0, 0.7347], ["Bi", "2a", 0, 0, 0], ["As", "2c", 0, 0, 0.5], ["As", "4i", 0.3347, 0, 0.1688], ["P", "4i", 0.3318, 0, 0.6639]], "relaxed_in": "r²SCAN+rVV10", "starting_structure": "a calculated one from the Alexandria database"}, "ground_state": {"method": "r²SCAN+rVV10", "program": "our DFT code", "energy_above_hull_meV_per_atom": 34, "magnetic_order": "none"}, "notes_on_the_results": {"notes": ["Part of La 5d lies far down, among the s bands, which pull its lower mark down to −8.4 eV, and can pull its centre too, which comes out at −2.27 eV, so neither is given as a value.", "Within 1.5 eV of the Fermi level the density of states, per eV and atom and averaged over about 0.1 eV, is highest (2.41) at the lower end of that range. Within 1.5 eV of the Fermi level it is lowest (0.040) at +0.05 eV.", "The remaining notes are on the crystal's structure and ground state.", "Spin–orbit coupling takes the ground state's density of states at the Fermi level from 0.05 to 0.08 per eV per atom."]}, "run_times": {"this_property": ["Our DFT code, r²SCAN+rVV10 single point with density of states (12 atoms, 256 k-points, 1,800-point k-mesh for the density of states): 1.9 min on 16 vCPUs (AMD EPYC)."]}}